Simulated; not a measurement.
{"formula": "CuCdGaS3", "space_group": "Cm", "property": "point defect", "of": {"defect": "Cu vacancy"}, "method": {"name": "DD-RSH-CAM supercell at one k-point, with the atoms held where r²SCAN left them after a search in PBEsol, and corrected for its size", "program": "VASP 6.6.1, with our DFT code for the band gap and the permittivities, our DFT code for the step to the valence-band top, and pydefect 0.10.1 for the correction", "known_error": "This sort of defect wasn't checked systematically, but donors' levels deeper than 0.1 eV were 0.4 eV from measured ones on average, and anion vacancies' 0.2 eV. Any check of this hybrid's levels against measurement, here or in the notes, used r²SCAN's step from the supercell's highest filled level to the valence-band top. None was repeated with the hybrid's own step, which is used here. That step is calculated in our DFT code, and is taken to be the same in VASP."}, "notes": ["Charges from +1 to −1 were calculated, in a supercell of 48 atoms whose images lie 9.5 Å apart. There, at one mean-value k-point, away from Γ, VASP relaxed six defect structures with PBEsol, and then, with r²SCAN, the best at each charge that the defect held. A relaxation stops, often at its first step in the second functional, once it is predicted to gain under 4 meV more in the first or 8 meV in the second, and that gain is counted. One that runs out of steps may have up to 50 meV left. The size correction (after Kumagai and Oba) uses a static permittivity of 9.8 to 11.1 by axis.", "The remaining notes are on the crystal's structure and ground state.", "r²SCAN puts Cu's and Ag's filled d levels too high, so such a compound's gap is typically 0.6 to 1.1 eV too narrow, and can close."], "values": {"host_band_gap_eV": 2.0, "stable_charges": [0, -1], "further_charges_may_be_stable": true, "transition_levels": [{"charges": "0/-1", "above_valence_band_eV": 0.82, "below_conduction_band_eV": 1.18}]}, "structure": {"cell": {"a": 12.859, "b": 3.847, "c": 5.548, "beta": 115.39}, "sites": [["Cu", "2a", 0, 0, 0], ["Cd", "2a", 0.3315, 0, 0.3166], ["Ga", "2a", 0.6579, 0, 0.6318], ["S", "2a", 0.1497, 0, 0.87], ["S", "2a", 0.5075, 0, 0.2279], ["S", "2a", 0.8307, 0, 0.6121]], "relaxed_in": "r²SCAN", "starting_structure": "a calculated one, made by putting other elements into a structure from the Materials Project or the Crystallography Open Database and relaxing it with the learned potential PET-OMat"}, "ground_state": {"method": "r²SCAN", "program": "our DFT code", "energy_above_hull_meV_per_atom": 28, "magnetic_order": "none"}, "notes_on_the_results": {"notes": ["VASP then ran DD-RSH-CAM on two of the defect's structures and on the perfect cell, with the atoms held. Those are the states that were stable in r²SCAN or might become so, and the hybrid hasn't tested any other charge. The valence-band top is the perfect cell's highest level, moved by DD-RSH-CAM's own step from its k-point to the true top, and the gap of 2.0 eV is DD-RSH-CAM's by our DFT code. The step from the perfect cell's highest filled level to the valence-band top is 0.45 eV, by two DD-RSH-CAM runs in our DFT code on r²SCAN's structures: the perfect supercell at its one k-point, and the crystal's own cell on a k-mesh. Having only one k-point shifts that level, usually downwards through the exact exchange, and counting the step from it cancels that error. DD-RSH-CAM's share of exact exchange falls from 100% at short range to 14% at long range, which is the inverse of the crystal's electronic permittivity, and is half way between at 0.4 Å. In our tests DD-RSH-CAM gives Cu₂O its measured gap, but makes those of CuCl, CuBr and CuI 0.5 to 0.8 eV too wide.", "As the Fermi level rises through the gap, the defect's charge goes from 0 to −1. (0/−1) lies 0.82 eV above the valence-band top and 1.18 eV below the conduction-band bottom. No positive state was found to be stable in the gap (but no starting structure put a second hole into the first one's distortion).", "Counting from the valence-band top, the study from r²SCAN's energies, in HSE06's gap of 1.4 eV, has (0/−1) at 0.19 eV. That puts (0/−1) 1.23 eV below HSE06's conduction-band bottom. That study's energy at a charge of 0 isn't plain r²SCAN's, whose self-interaction tends to spread a carrier. The trapped hole's energy is taken from its orbital, as calculated in the same structure without that carrier.", "At a charge of −1, its 4 nearest S (at first 2.28 to 2.33 Å away) move about 0.05 Å inwards. At a charge of 0, with one unpaired electron and 88% of the atoms' spin on one Cu, its 4 nearest S (at first 2.28 to 2.33 Å away) move by under 0.05 Å on average."]}, "run_times": {"this_property": ["Our DFT code, r²SCAN DFPT permittivity and Born charges with their ground state (6 atoms, 320 k-points, further k-points of its own for the field's response): 56 s on 16 vCPUs (AMD EPYC).", "Our DFT code, RPA@r²SCAN dielectric matrix at one q-point with its ground state (6 atoms, 6 k-points, 1,113 empty bands, 150 eV screening cutoff): 24 s on 16 vCPUs (AMD EPYC).", "Our DFT code, DD-RSH-CAM single point (6 atoms, 135 k-points): 68 s on 16 vCPUs (AMD EPYC).", "Our DFT code, DD-RSH-CAM's screened stand-in single point with band energies (6 atoms, 135 k-points, bands at 1 k-point): 79 s on 16 vCPUs (AMD EPYC).", "Our DFT code, r²SCAN single point (6 atoms, 64 k-points): 9 s on 4 vCPUs (AMD EPYC).", "Our DFT code, HSE06 single point with band energies (6 atoms, 135 k-points, bands at 1 k-point): 70 s on 16 vCPUs (AMD EPYC).", "Our DFT code, r²SCAN single point with band energies (6 atoms, 144 k-points, bands at 4 k-points): 10 s on 4 vCPUs (AMD EPYC).", "Our DFT code, r²SCAN DFPT Γ-point phonons, permittivity and Born charges with their ground state (6 atoms, 320 k-points, further k-points of its own for the field's response): 63 s on 16 vCPUs (AMD EPYC).", "pydefect, finite-size charge corrections, 11 runs: 2 to 3 s each on 4 vCPUs (AMD EPYC), summing to 26 s.", "Our DFT code, DD-RSH-CAM single point of the perfect supercell for the step to the valence-band top (48 atoms, 1 k-point): 15 s on 16 vCPUs (Intel Xeon).", "Our DFT code, DD-RSH-CAM single point with band edges for the step to the valence-band top (6 atoms, 175 k-points): 18 s on 16 vCPUs (Intel Xeon).", "Its runs, timed or not, include those on the perfect crystal, and the semilocal search for the defect's structures."]}}